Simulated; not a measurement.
{"formula": "BaPd3F9", "space_group": "C222_1", "property": "magnetic ground state among collinear orders", "method": {"name": "r²SCAN", "program": "dft", "known_error": "On insulators without a U in our tests, it told rightly whether a magnet has a net moment or is an antiferromagnet in 124 of 135, missed measured ordered moments by 0.4 μB on average, and gave an order to 9 of 22 that really have none. Its competing phases and elements may have used any of our builds. Put on one zero, their energies agreed within 0.13 meV per atom in nine of ten, but about one magnetic run in fifty ended in another state."}, "notes": ["The moments are spins alone, and a site's is that within a sphere whose radius is about 0.4 of its atom's shortest bond.", "A label such as Pd1 counts that element's sites, in the structure's order."], "caution": "Some of these results are doubtful; see the notes after them.", "values": {"magnetic_order": "antiferromagnetic", "kind_of_order_is_decided_in_this_method": true, "net_moment_μB_per_formula_unit": 0.0, "site_moments_μB": {"Pd1": [1.22, -1.22], "Pd2": [0.29, -0.29], "F3": [0.11, -0.11], "F5": [0.05, -0.05]}, "list_of_orders": [{"order": "the ground state's order (spins opposed in none of the Pd1–Pd1 pairs at 5.80 Å and all at 6.54 Å)", "energy_meV_per_magnetic_atom": -3.0}, {"order": "parallel spins on Pd1 with Pd2 opposed", "energy_meV_per_magnetic_atom": 0}, {"order": "spins opposed in half of the Pd1–Pd1 pairs at 5.80 Å and all at 6.54 Å", "energy_meV_per_magnetic_atom": 4.1}, {"order": "spins opposed in half of the Pd1–Pd1 pairs at 5.80 Å and none at 6.54 Å", "energy_meV_per_magnetic_atom": 9.8}, {"order": "spins opposed in all of the Pd1–Pd1 pairs at 5.80 Å and all at 6.54 Å", "energy_meV_per_magnetic_atom": 24}]}, "structure": {"cell": {"a": 8.093, "b": 12.876, "c": 7.939}, "sites": [["Ba", "4b", 0, 0.0993, 0.25], ["Pd", "4b", 0, 0.7981, 0.25], ["Pd", "8c", 0.0948, 0.3995, 0.3905], ["F", "4a", 0.5538, 0, 0], ["F", "8c", 0.0114, 0.2836, 0.9957], ["F", "8c", 0.0055, 0.0844, 0.5769], ["F", "8c", 0.2052, 0.4762, 0.6943], ["F", "8c", 0.2329, 0.2942, 0.2785]], "relaxed_in": "r²SCAN", "starting_structure": "a calculated one from the Alexandria database"}, "ground_state": {"method": "r²SCAN", "program": "dft", "energy_above_hull_meV_per_atom": 85}, "notes_on_the_results": {"notes": ["By their coarse meshes of k-points, the list's energies can be several meV off.", "Spins are parallel out to 5.80 Å, and opposed in all of the Pd1–Pd1 pairs at 6.54 Å and in all at 7.60 Å. That leaves out the Pd atoms with smaller moments. The spins form alternating (101) layers, 2.8 Å apart.", "This is the lowest state found from eight collinear starts. The list's distances and energies, per magnetic atom, are from rougher runs with fewer k-points, on the structure relaxed from parallel spins. With the full k-points, and relaxed only where that promised a gain, this state lies 3.0 meV per magnetic atom below the state whose large Pd spins are parallel. Relaxing this order promised next to no gain, so its structure is the one to which the parallel start relaxed. The list leaves out further states, from +20 up. The atoms that count as magnetic here are 1/3 of the Pd.", "Without a U, the gap in r²SCAN of a compound with moments on an open d shell can be several times too narrow."]}}